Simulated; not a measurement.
{"series": "Ions by the loss of O from RhOClₙ, in the gas", "what_changes": "the number of Cl ligands, n", "about": "These values are gathered from the members' own records, and the series may have further members that aren't given here. A pair of members is compared in the methods that have both. The methods disagree on it if two put it in opposite orders, each by more than any stated margin, and it's otherwise too close to tell if one is within that margin. Signs are counted likewise. A percentage is null where the mean size is within the margin. Agreement between methods doesn't show that they're right.", "quantities": [{"quantity": "the threshold at 0 K of dissociative attachment, with the electron on what is lost, in eV", "methods_and_checks": ["A threshold is the least energy that an electron has to bring for the parts at rest, with no barrier or resonance calculated, and a negative one means that the step gives out energy. Single points in PySCF, in a triple-zeta basis with diffuse functions (quadruple zeta for CCSD(T)), on ωB97X-D3(BJ) structures, with a shared spin–orbit shift and, unless the value is vertical, zero-point energy. A member may never have been made. Each ion has the lowest form that any start reached. Other isomers weren't searched for, and may lie lower. Thresholds of attachment aren't checked against measurements."], "members": [{"member": "e⁻ + RhO → Rh + O⁻", "note": "The doublet of Rh lies too close to its quartet to be sure of its spin. One determinant may give only part of the spin–orbit lowering of the free Rh, so thresholds that produce it may be too high.", "ωB97M-V": 2.58, "PBE0-D3(BJ)": 2.6, "r²SCAN-D4": 2.92, "B2GP-PLYP-D3(BJ)": 2.89, "CCSD(T)": 2.72}, {"member": "e⁻ + RhOCl → RhCl + O⁻", "note": "ωB97M-V is 0.50 eV from CCSD(T) for this value, so the main value is unsure. CCSD(T) is unsure, since its triples move it by 0.63 eV for this value.", "ωB97M-V": 2.06, "PBE0-D3(BJ)": 2.36, "r²SCAN-D4": 2.83, "B2GP-PLYP-D3(BJ)": 2.67, "CCSD(T)": 2.56}, {"member": "e⁻ + RhOCl2 → RhCl2 + O⁻", "note": "ωB97M-V is 0.62 eV from CCSD(T) for this value, so the main value is unsure. CCSD(T) is unsure, since its triples move it by 0.76 eV for this value.", "ωB97M-V": 1.65, "PBE0-D3(BJ)": 2.0, "r²SCAN-D4": 2.56, "B2GP-PLYP-D3(BJ)": 2.66, "CCSD(T)": 2.27}], "agreement": {"margin": 0.05, "all methods": {"on_each_member's_sign": {"agree": 3, "disagree": 0}, "on_each_pair's_order": {"agree": 2, "disagree": 0, "too_close_to_tell": 1}}, "PBE0-D3(BJ) against ωB97M-V": {"on_each_member's_sign": {"agree": 3, "disagree": 0}, "on_each_pair's_order": {"agree": 3, "disagree": 0}, "mean_difference": 0.223, "mean_absolute_difference_as_percent_of_the_mean_size": 10.7, "mean_absolute_difference_in_changes_between_members_as_percent_of_their_mean_size": 35.5}, "r²SCAN-D4 against ωB97M-V": {"on_each_member's_sign": {"agree": 3, "disagree": 0}, "on_each_pair's_order": {"agree": 3, "disagree": 0}, "mean_difference": 0.673, "mean_absolute_difference_as_percent_of_the_mean_size": 32.1, "mean_absolute_difference_in_changes_between_members_as_percent_of_their_mean_size": 61.3}, "B2GP-PLYP-D3(BJ) against ωB97M-V": {"on_each_member's_sign": {"agree": 3, "disagree": 0}, "on_each_pair's_order": {"agree": 2, "disagree": 0, "too_close_to_tell": 1}, "mean_difference": 0.643, "mean_absolute_difference_as_percent_of_the_mean_size": 30.7, "mean_absolute_difference_in_changes_between_members_as_percent_of_their_mean_size": 75.3}, "CCSD(T) against ωB97M-V": {"on_each_member's_sign": {"agree": 3, "disagree": 0}, "on_each_pair's_order": {"agree": 3, "disagree": 0}, "mean_difference": 0.42, "mean_absolute_difference_as_percent_of_the_mean_size": 20.0, "mean_absolute_difference_in_changes_between_members_as_percent_of_their_mean_size": 51.6}}}, {"quantity": "the threshold at 0 K of dissociative ionisation, in eV", "methods_and_checks": ["A threshold is the least energy that an electron has to bring for the parts at rest, with no barrier or resonance calculated, and a negative one means that the step gives out energy. Single points in PySCF, in a triple-zeta basis with diffuse functions (quadruple zeta for CCSD(T)), on ωB97X-D3(BJ) structures, with a shared spin–orbit shift and, unless the value is vertical, zero-point energy. A member may never have been made. Each ion has the lowest form that any start reached. Other isomers weren't searched for, and may lie lower. The check that follows covers only the members that are marked as within it. On 16 measured thresholds of dissociative ionisation (of halomethanes, three hydrides and three carbonyls), ωB97M-V is off by a mean of 0.25 eV (2.1%), which passes the limit of 3% that was set beforehand, as do its trends."], "members": [{"member": "e⁻ + RhO → Rh⁺ + O + 2 e⁻", "note": "ωB97M-V is 0.40 eV from CCSD(T) for this value, so the main value is unsure. CCSD(T) is unsure, since its triples move it by 0.83 eV for this value. Its own record has more doubts.", "ωB97M-V": 11.16, "PBE0-D3(BJ)": 11.49, "r²SCAN-D4": 12.11, "B2GP-PLYP-D3(BJ)": 11.66, "CCSD(T)": 11.55}, {"member": "e⁻ + RhOCl → RhCl⁺ + O + 2 e⁻", "note": "ωB97M-V is 0.36 eV from CCSD(T) for this value, so the main value is unsure. CCSD(T) is unsure, since its triples move it by 0.67 eV for this value.", "ωB97M-V": 12.55, "PBE0-D3(BJ)": 12.63, "r²SCAN-D4": 13.09, "B2GP-PLYP-D3(BJ)": 13.09, "CCSD(T)": 12.91}, {"member": "e⁻ + RhOCl2 → RhCl2⁺ + O + 2 e⁻", "note": "The methods disagree on the spin of RhCl2⁺: the triplet is lower in ωB97M-V, by up to 0.05 eV. The relaxed RhCl2⁺ is taken as the quintet in every method. CCSD(T) is unsure, since its triples move it by 0.75 eV for this value.", "ωB97M-V": 13.46, "PBE0-D3(BJ)": 13.37, "r²SCAN-D4": 13.73, "B2GP-PLYP-D3(BJ)": 13.94, "CCSD(T)": 13.79}], "agreement": {"margin": 0.05, "all methods": {"on_each_member's_sign": {"agree": 3, "disagree": 0}, "on_each_pair's_order": {"agree": 3, "disagree": 0}}, "PBE0-D3(BJ) against ωB97M-V": {"on_each_member's_sign": {"agree": 3, "disagree": 0}, "on_each_pair's_order": {"agree": 3, "disagree": 0}, "mean_difference": 0.107, "mean_absolute_difference_as_percent_of_the_mean_size": 1.3, "mean_absolute_difference_in_changes_between_members_as_percent_of_their_mean_size": 18.3}, "r²SCAN-D4 against ωB97M-V": {"on_each_member's_sign": {"agree": 3, "disagree": 0}, "on_each_pair's_order": {"agree": 3, "disagree": 0}, "mean_difference": 0.587, "mean_absolute_difference_as_percent_of_the_mean_size": 4.7, "mean_absolute_difference_in_changes_between_members_as_percent_of_their_mean_size": 29.6}, "B2GP-PLYP-D3(BJ) against ωB97M-V": {"on_each_member's_sign": {"agree": 3, "disagree": 0}, "on_each_pair's_order": {"agree": 3, "disagree": 0}, "mean_difference": 0.507, "mean_absolute_difference_as_percent_of_the_mean_size": 4.1, "mean_absolute_difference_in_changes_between_members_as_percent_of_their_mean_size": 2.6}, "CCSD(T) against ωB97M-V": {"on_each_member's_sign": {"agree": 3, "disagree": 0}, "on_each_pair's_order": {"agree": 3, "disagree": 0}, "mean_difference": 0.36, "mean_absolute_difference_as_percent_of_the_mean_size": 2.9, "mean_absolute_difference_in_changes_between_members_as_percent_of_their_mean_size": 2.6}}}, {"quantity": "the threshold at 0 K of dissociative attachment, with the electron on what remains, in eV", "methods_and_checks": ["A threshold is the least energy that an electron has to bring for the parts at rest, with no barrier or resonance calculated, and a negative one means that the step gives out energy. Single points in PySCF, in a triple-zeta basis with diffuse functions (quadruple zeta for CCSD(T)), on ωB97X-D3(BJ) structures, with a shared spin–orbit shift and, unless the value is vertical, zero-point energy. A member may never have been made. Each ion has the lowest form that any start reached. Other isomers weren't searched for, and may lie lower. Thresholds of attachment aren't checked against measurements."], "members": [{"member": "e⁻ + RhO → Rh⁻ + O", "note": "One determinant may give only part of the spin–orbit lowering of the free Rh⁻, so thresholds that produce it may be too high.", "ωB97M-V": 3.04, "PBE0-D3(BJ)": 3.05, "r²SCAN-D4": 3.4, "B2GP-PLYP-D3(BJ)": 3.29, "CCSD(T)": 2.98}, {"member": "e⁻ + RhOCl → RhCl⁻ + O", "note": "ωB97M-V is 0.36 eV from CCSD(T) for this value, so the main value is unsure. CCSD(T) is unsure, since its triples move it by 0.65 eV for this value. Its own record has more doubts.", "ωB97M-V": 2.02, "PBE0-D3(BJ)": 2.23, "r²SCAN-D4": 2.67, "B2GP-PLYP-D3(BJ)": 2.64, "CCSD(T)": 2.38}, {"member": "e⁻ + RhOCl2 → RhCl2⁻ + O", "note": "ωB97M-V is 0.55 eV from CCSD(T) for this value, so the main value is unsure. CCSD(T) is unsure, since its triples move it by 1.00 eV for this value.", "ωB97M-V": -0.26, "PBE0-D3(BJ)": 0.19, "r²SCAN-D4": 0.87, "B2GP-PLYP-D3(BJ)": 0.58, "CCSD(T)": 0.28}], "agreement": {"margin": 0.05, "all methods": {"on_each_member's_sign": {"agree": 2, "disagree": 1}, "on_each_pair's_order": {"agree": 3, "disagree": 0}}, "PBE0-D3(BJ) against ωB97M-V": {"on_each_member's_sign": {"agree": 2, "disagree": 1}, "on_each_pair's_order": {"agree": 3, "disagree": 0}, "mean_difference": 0.223, "mean_absolute_difference_as_percent_of_the_mean_size": 12.6, "mean_absolute_difference_in_changes_between_members_as_percent_of_their_mean_size": 13.3}, "r²SCAN-D4 against ωB97M-V": {"on_each_member's_sign": {"agree": 2, "disagree": 1}, "on_each_pair's_order": {"agree": 3, "disagree": 0}, "mean_difference": 0.713, "mean_absolute_difference_as_percent_of_the_mean_size": 40.2, "mean_absolute_difference_in_changes_between_members_as_percent_of_their_mean_size": 23.3}, "B2GP-PLYP-D3(BJ) against ωB97M-V": {"on_each_member's_sign": {"agree": 2, "disagree": 1}, "on_each_pair's_order": {"agree": 3, "disagree": 0}, "mean_difference": 0.57, "mean_absolute_difference_as_percent_of_the_mean_size": 32.1, "mean_absolute_difference_in_changes_between_members_as_percent_of_their_mean_size": 17.9}, "CCSD(T) against ωB97M-V": {"on_each_member's_sign": {"agree": 2, "disagree": 1}, "on_each_pair's_order": {"agree": 3, "disagree": 0}, "mean_difference": 0.28, "mean_absolute_difference_as_percent_of_the_mean_size": 18.0, "mean_absolute_difference_in_changes_between_members_as_percent_of_their_mean_size": 18.2}}}]}